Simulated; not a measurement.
{"formula": "Rb4PbO4", "space_group": "P-1", "property": "relaxed structure and formation energy", "method": {"name": "r²SCAN", "program": "our DFT code", "known_error": "On oxides and halides in our tests, it missed measured formation enthalpies by 0.07 eV per atom and volumes by 1% on average. Its competing phases and elements may have used one too. Put on one zero, their energies agreed within 0.13 meV per atom in nine of ten, but about one magnetic run in fifty ended in another state."}, "notes": ["A learned potential took the relaxation's first steps, and DFT finished it. No distortion of lower symmetry was looked for, except any that an order of spins or orbitals brings, so the crystal may be unstable against one.", "The values with spin–orbit coupling rest on a further run, with no atom moved. All the others leave it out. In our tests on six compounds, our DFT code and VASP differed by 0.01 eV per atom on average in the coupling's effect on the formation energy.", "The hull is built from a list of measured and predicted phases of these elements, in the same method. Most of those were relaxed by a learned potential and then loosely by DFT, which in a few left the potential's cell as it was.", "Without spin–orbit coupling, which lowers free atoms of Tl, Pb, Bi and Po, the cohesive energy is too high.", "A label such as Rb1 counts that element's sites, in the structure's order.", "The formation energy is relative to bcc Rb, fcc Pb and O₂ molecules.", "The relaxed crystal is itself among the listed phases, one from the Materials Project.", "The gap in r²SCAN is typically 20 to 30% too narrow, by our tests."], "structure": {"cell": {"a": 6.861, "b": 6.887, "c": 10.253, "alpha": 71.52, "beta": 78.94, "gamma": 66.95}, "sites": [["Rb", "2i", 0.2168, 0.4636, 0.1191], ["Rb", "2i", 0.2407, 0.2627, 0.5303], ["Rb", "2i", 0.2513, 0.9164, 0.3333], ["Rb", "2i", 0.2774, 0.0077, 0.9407], ["Pb", "2i", 0.2789, 0.6544, 0.7466], ["O", "2i", 0.0319, 0.8008, 0.8794], ["O", "2i", 0.121, 0.6645, 0.5893], ["O", "2i", 0.4648, 0.3413, 0.8545], ["O", "2i", 0.4707, 0.8457, 0.6899]], "relaxed_in": "r²SCAN", "before_relaxation": {"source": "a calculated one from the Materials Cloud three-dimensional crystals database, as copied in the data set Massive Atomic Diversity", "space_group": "P-1", "cell": {"a": 6.829, "b": 6.841, "c": 10.217, "alpha": 71.54, "beta": 79.2, "gamma": 67.1}, "sites": [["Rb", "2i", 0.2208, 0.4614, 0.116], ["Rb", "2i", 0.242, 0.2627, 0.5269], ["Rb", "2i", 0.2523, 0.914, 0.3311], ["Rb", "2i", 0.2754, 0.0095, 0.9399], ["Pb", "2i", 0.2792, 0.6548, 0.7461], ["O", "2i", 0.0297, 0.8014, 0.8799], ["O", "2i", 0.1239, 0.6633, 0.5858], ["O", "2i", 0.4675, 0.3393, 0.8564], ["O", "2i", 0.4715, 0.8497, 0.6911]]}}, "values": {"formation_energy_eV_per_atom": -1.358, "energy_above_hull_meV_per_atom": 0, "cohesive_energy_eV_per_atom": 3.27, "band_gap_eV": 2.15, "gap_is_direct": false, "least_direct_gap_eV": 2.18, "density_g_per_cm3": 4.83, "volume_Å3_per_atom": 23.42, "magnetic_order": "none", "formation_energy_with_spin_orbit_eV_per_atom": -1.339, "band_gap_with_spin_orbit_eV": 2.16, "least_direct_gap_with_spin_orbit_eV": 2.19, "dimensions_of_bonding": 3, "is_polar": false, "nearest_neighbours_Å": {"Pb–O": 2.08, "Rb–O": 2.74}, "neighbours": {"Rb1": "6 O (5 at 2.88 to 3.08 and 1 at 3.52 Å)", "Rb2": "4 O (1 at 2.78, 2 at 2.79 and 1 at 2.81 Å) [RbO₄, with angles of 86 to 128°]", "Rb3": "5 O at 2.85 to 3.22 Å [distorted RbO₅ trigonal bipyramid]", "Rb4": "5 O at 2.74 to 2.99 Å [distorted RbO₅ square pyramid]", "Pb": "4 O (1 at 2.08, 2 at 2.09 and 1 at 2.10 Å) [PbO₄ tetrahedron, angles 103 to 116°]", "O1, O3 and O4": "1 Pb at 2.09 to 2.10 Å and 5 Rb at 2.74 to 3.08 Å", "O2": "1 Pb at 2.08 Å and 5 Rb (3 at 2.78 to 2.85 and 2 at 3.22 to 3.52 Å)"}, "shortest_distances_of_other_pairs_Å": {"Rb–Rb": 3.45, "Rb–Pb": 3.59}, "lowest_mixture_of_other_formulas": [{"formula": "Rb4PbO3", "space_group": "Pbca", "share_of_atoms": 0.444, "formation_energy_eV_per_atom": -1.306, "structure_is_from": "the Materials Project"}, {"formula": "Rb2PbO3", "space_group": "Pnma", "share_of_atoms": 0.333, "formation_energy_eV_per_atom": -1.349, "structure_is_from": "the Materials Project"}, {"formula": "Rb2O2", "space_group": "Immm", "share_of_atoms": 0.222, "formation_energy_eV_per_atom": -1.125, "structure_is_from": "the Materials Project"}], "energy_above_that_mixture_meV_per_atom": -78}, "notes_on_the_results": {"notes": ["Another structure of this formula, one from the Materials Project in space group P2_1/c, is level with the crystal, and has nearly the same volume.", "No moments survive from a start with parallel spins.", "The band gap is indirect, from the zone-boundary point k = (0.5, 0.5, 0) to Γ. The least direct gap lies at Γ. Here k is in the reciprocal axes of the conventional cell."]}, "run_times": {"relaxation_and_ground_state": ["The learned potential PET-MAD, first guess at the structure, which DFT may not use (18 atoms): 13 s on 4 vCPUs (AMD EPYC).", "Our DFT code, r²SCAN single point, 2 runs (18 atoms): 9 s (24 k-points, spin-polarised) and 17 s (108 k-points) on 16 vCPUs (AMD EPYC).", "Our DFT code, r²SCAN single point (18 atoms, 18 k-points): 9 s on 4 vCPUs (AMD EPYC).", "Our DFT code, r²SCAN relaxation (18 atoms, 24 k-points, 5 steps): 11 s on 16 vCPUs (AMD EPYC).", "Our DFT code, r²SCAN single point with band energies, 2 runs (18 atoms, 24 k-points): 9 s (bands at 29 k-points) and 18 s (bands at 113 k-points) on 16 vCPUs (AMD EPYC).", "Our DFT code, r²SCAN+SOC single point with band energies (18 atoms, 18 k-points, bands at 13 k-points): 18 s on 16 vCPUs (AMD EPYC).", "Together these used 23 vCPU-minutes."]}}